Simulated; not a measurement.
{"material": "amorphous SiO₂/largely crystalline HfO₂ with an oxide layer of 75% La and 25% Rb", "family": "dipole layers between amorphous silica and largely crystalline hafnia", "design": {"dopant": "Rb", "codopant": "La", "share": 75}, "added_cations_1e14_per_cm2": {"La": 5.44, "Rb": 1.81}, "method": "Learned potentials made this structure. NEP89 quenched the two films, and PET-MAD relaxed them, and then, with every mass set to 25 u, melted the middle of the stack at 5000 K, held it at 3200 K for 4.5 ps, cooled it to 1400 K in 9 ps and then to 100 K, and relaxed it. r²SCAN at 500 eV (PAW, Γ point, dipole correction) then relaxed it for up to 12 steps, towards 0.12 eV/Å. Atoms tagged 0 stayed where the potentials put them, and those tagged 2 moved as one body. The undoped stacks' and crystalline oxides' values were calculated beforehand in the DFT code, with the same PAW files. A threshold shift is the vacuum step of a blank, which is the same stack with a layer of HfO₂, less this stack's.", "check_against_measurements": "This method missed its check: for six elements, differences between mean shifts were 0.32 V off, where 0.25 was allowed and predicting no change gives 0.44. That supports a large change's direction, and not its size. The other quantities are unchecked. No measured shift was compared for Rb.", "limits": "There is no silicon channel, gate metal or fixed charge, and the layer was put at the interface by hand. The potentials have no explicit long-range electrostatics. PET-MAD's energies favour large dipoles more than r²SCAN's do, so it probably exaggerates differences between layers. The slab's free faces can set its gap. The melt's height is fixed by an assumed volume for each oxide, which the added thickness mostly repeats.", "note": "This is one small glass. Its step scatters from glass to glass by 0.6 to 1.2 V, depending on the layer, so only the mean of many is a prediction. A state's shares are as the DFT code divides it among the atoms, and another division would give other shares.", "zero_of_the_shifts": "The blank only adds HfO₂ to HfO₂, which should shift nothing, yet its vacuum step lies 0.26 ± 0.05 V from that of the stack with no layer, for an unknown cause. So the zero of these shifts is unsure by about that much, and those from the blank were mostly more negative than the measured ones.", "threshold_shift_of_all_cells_V": {"mean": -1.153, "standard_error": 0.085, "cells": 126, "mean_from_the_stack_with_no_layer": -0.885}, "r2SCAN": {"vacuum_step_hafnia_less_silica_eV": 1.33, "slab_gap_eV": 1.684, "highest_filled_state_shares": {"O": 0.95, "Si": 0.0, "Hf": 0.05, "La": 0.0, "Rb": 0.0}, "lowest_empty_state_shares": {"O": 0.53, "Si": 0.45, "Hf": 0.0, "La": 0.0, "Rb": 0.01}, "threshold_shift_V": -2.923, "largest_force_left_eV_per_angstrom": 0.088, "dopants": {"La": {"effective_coordination_number": 5.15, "oxygen_bond_angstrom": 2.413, "share_of_its_oxygens_on_Si": 0.24, "share_of_its_oxygens_on_Hf": 0.76}, "Rb": {"effective_coordination_number": 4.82, "oxygen_bond_angstrom": 2.857, "share_of_its_oxygens_on_Si": 0.67, "share_of_its_oxygens_on_Hf": 0.33}}, "Si_O_Si_bridges": 44, "oxygens_on_one_Si": 7, "O_O_bonds": 0}, "structure_from_the_learned_potentials": {"cell_angstrom": [10.5, 10.5, 29.0], "elements": "O O O Si O Si O Si O O O Si Si O Si O Si O O Si O O O Si Si O O O Si Si O Si O Si O Si O Si O Si O O Si O Si O O O O Si O O O O O O O O O O Si O Si O Si O O O O O Si O O O O O Hf O Hf Hf Hf Hf O O O O Hf O O Hf O O Hf O O Hf O O Hf O O O Hf O O O O Hf O Hf Hf O O O Hf O Hf O Hf O Hf O O Hf O O O O O O O O O O Hf Hf O Hf O Hf O O Hf O O La O O La O La O O Rb La O Rb O O La O La", "tags": "000101100101110000010110110111000110101010011011010010101100001101010001111121112211212122222212221121112121221222111212111222212112112122122112111111111111111111", "positions_angstrom": [[5.747, 2.725, 7.359], [1.735, 3.892, 5.39], [0.318, 4.396, 7.536], [6.425, 2.822, 8.808], [6.294, 5.914, 7.219], [4.031, 4.535, 9.572], [2.528, 4.491, 9.172], [0.259, 4.372, 5.909], [9.318, 0.576, 5.128], [0.21, 4.529, 10.274], [5.131, 6.697, 5.123], [9.607, 10.132, 10.606], [0.923, 5.039, 8.94], [9.956, 1.962, 14.157], [8.843, 1.992, 5.789], [10.344, 5.91, 5.506], [7.461, 5.685, 8.321], [9.013, 8.357, 5.768], [1.593, 8.544, 7.492], [6.618, 10.34, 10.163], [6.5, 4.325, 5.168], [5.702, 9.192, 9.361], [7.677, 0.602, 14.137], [5.953, 2.95, 5.77], [1.39, 8.24, 9.083], [5.068, 3.077, 15.509], [3.918, 0.04, 8.355], [0.924, 6.151, 12.444], [0.213, 4.821, 11.928], [4.246, 8.981, 8.692], [9.634, 3.344, 5.299], [9.035, 6.769, 5.97], [1.346, 0.962, 8.161], [0.717, 3.041, 14.226], [2.029, 2.353, 14.83], [6.416, 5.857, 5.589], [0.311, 9.058, 10.056], [2.049, 9.017, 6.01], [6.782, 1.358, 9.394], [10.226, 0.905, 8.192], [7.158, 6.45, 9.691], [4.352, 7.884, 7.462], [3.193, 3.701, 6.118], [1.033, 6.65, 9.043], [6.25, 5.98, 10.953], [0.735, 9.336, 5.152], [2.951, 8.474, 9.63], [6.7, 4.488, 11.394], [9.304, 1.963, 7.358], [7.798, 4.027, 12.546], [8.743, 6.346, 7.543], [9.842, 10.011, 7.465], [0.886, 3.505, 12.63], [4.4, 3.028, 5.205], [8.117, 9.612, 10.194], [3.531, 5.275, 6.599], [4.992, 3.295, 9.594], [4.664, 5.799, 10.258], [7.236, 1.981, 5.453], [2.794, 10.474, 6.117], [9.833, 9.723, 5.865], [7.792, 6.409, 5.015], [8.828, 1.266, 13.22], [8.155, 2.456, 12.299], [3.943, 6.858, 6.225], [9.864, 0.986, 9.749], [7.516, 4.09, 8.638], [9.508, 0.082, 12.183], [2.828, 7.73, 5.412], [3.059, 2.506, 7.24], [2.815, 0.906, 7.47], [6.06, 10.48, 11.629], [2.273, 8.048, 20.257], [7.085, 10.4, 19.287], [1.829, 5.739, 19.202], [4.01, 5.984, 15.065], [0.458, 5.607, 23.555], [5.248, 9.622, 16.733], [3.766, 1.558, 19.81], [8.904, 9.396, 18.758], [2.209, 8.271, 22.45], [7.457, 5.608, 23.555], [4.127, 7.707, 18.046], [4.728, 9.048, 14.066], [7.458, 6.86, 21.971], [6.333, 7.18, 15.334], [9.207, 8.271, 22.453], [8.933, 7.998, 14.439], [7.456, 4.136, 22.167], [5.704, 3.02, 22.457], [0.456, 9.386, 22.167], [9.206, 4.46, 23.982], [7.459, 0.355, 23.561], [7.455, 1.609, 21.979], [8.309, 9.558, 16.831], [0.457, 0.354, 23.561], [5.712, 9.708, 23.982], [2.207, 4.458, 23.984], [0.542, 2.091, 19.684], [2.291, 2.906, 20.388], [7.46, 9.388, 22.164], [5.45, 5.442, 19.953], [7.385, 6.331, 19.943], [5.687, 2.544, 20.233], [5.702, 1.652, 23.933], [7.372, 7.651, 18.327], [2.206, 6.9, 23.922], [0.426, 6.981, 19.835], [5.707, 6.903, 23.925], [3.956, 5.607, 23.553], [5.656, 3.972, 18.479], [3.954, 4.134, 22.165], [9.205, 9.706, 23.985], [9.209, 1.65, 23.933], [4.319, 7.963, 15.653], [9.079, 8.168, 20.396], [5.724, 4.94, 15.247], [2.205, 1.648, 23.936], [8.056, 7.661, 16.214], [5.705, 4.462, 23.979], [5.671, 9.037, 18.711], [2.309, 8.224, 15.756], [1.936, 0.795, 19.022], [2.205, 3.017, 22.46], [0.457, 6.859, 21.97], [3.958, 6.86, 21.97], [2.21, 9.705, 23.98], [9.532, 0.706, 19.212], [9.21, 6.901, 23.927], [7.255, 2.336, 17.836], [5.744, 7.914, 20.36], [0.457, 1.607, 21.978], [0.566, 3.126, 18.012], [0.179, 8.416, 18.363], [9.205, 3.019, 22.459], [3.691, 6.435, 19.572], [3.954, 1.608, 21.978], [5.71, 8.271, 22.451], [7.473, 4.355, 19.333], [3.959, 0.355, 23.56], [3.962, 9.387, 22.166], [4.236, 10.194, 19.386], [7.638, 1.844, 19.768], [0.457, 4.134, 22.168], [7.148, 4.373, 13.956], [9.102, 4.346, 17.586], [4.014, 5.028, 17.952], [0.44, 4.369, 15.151], [0.456, 6.825, 14.765], [9.134, 4.909, 12.317], [2.585, 3.641, 16.779], [6.088, 7.038, 12.078], [6.702, 4.943, 16.942], [3.929, 1.295, 13.167], [6.887, 8.87, 13.271], [9.499, 6.358, 16.507], [3.285, 7.511, 12.277], [4.266, 2.366, 18.058], [9.374, 5.827, 19.398], [2.274, 9.305, 18.026], [9.26, 2.897, 20.378], [6.359, 1.117, 16.15]]}, "structure_after_r2SCAN": {"cell_angstrom": [10.5, 10.5, 29.0], "elements": "O O O Si O Si O Si O O O Si Si O Si O Si O O Si O O O Si Si O O O Si Si O Si O Si O Si O Si O Si O O Si O Si O O O O Si O O O O O O O O O O Si O Si O Si O O O O O Si O O O O O Hf O Hf Hf Hf Hf O O O O Hf O O Hf O O Hf O O Hf O O Hf O O O Hf O O O O Hf O Hf Hf O O O Hf O Hf O Hf O Hf O O Hf O O O O O O O O O O Hf Hf O Hf O Hf O O Hf O O La O O La O La O O Rb La O Rb O O La O La", "tags": "000101100101110000010110110111000110101010011011010010101100001101010001111121112211212122222212221121112121221222111212111222212112112122122112111111111111111111", "positions_angstrom": [[5.747, 2.725, 7.359], [1.735, 3.892, 5.39], [0.318, 4.396, 7.536], [6.441, 2.797, 8.82], [6.294, 5.914, 7.219], [4.038, 4.446, 9.64], [2.561, 4.464, 9.151], [0.259, 4.372, 5.909], [9.318, 0.576, 5.128], [0.222, 4.442, 10.231], [5.131, 6.697, 5.123], [9.642, 10.067, 10.55], [0.954, 5.002, 8.944], [10.064, 1.803, 14.047], [8.843, 1.992, 5.789], [10.344, 5.91, 5.506], [7.461, 5.685, 8.321], [9.013, 8.357, 5.768], [1.593, 8.544, 7.492], [6.705, 10.284, 10.115], [6.5, 4.325, 5.168], [5.746, 9.19, 9.29], [7.77, 0.446, 14.107], [5.953, 2.95, 5.77], [1.438, 8.198, 9.082], [5.105, 2.813, 15.36], [3.918, 0.04, 8.355], [1.055, 5.965, 12.378], [0.302, 4.652, 11.898], [4.273, 8.983, 8.69], [9.634, 3.344, 5.299], [9.035, 6.769, 5.97], [1.346, 0.962, 8.161], [0.895, 2.799, 14.092], [2.183, 2.026, 14.622], [6.416, 5.857, 5.589], [0.36, 9.014, 10.025], [2.049, 9.017, 6.01], [6.827, 1.323, 9.347], [10.226, 0.905, 8.192], [7.16, 6.439, 9.688], [4.352, 7.884, 7.462], [3.193, 3.701, 6.118], [1.084, 6.612, 9.015], [6.31, 5.88, 10.963], [0.735, 9.336, 5.152], [2.992, 8.454, 9.621], [6.814, 4.376, 11.3], [9.304, 1.963, 7.358], [7.872, 3.874, 12.486], [8.743, 6.346, 7.543], [9.842, 10.011, 7.465], [1.002, 3.3, 12.491], [4.4, 3.028, 5.205], [8.194, 9.559, 10.014], [3.531, 5.275, 6.599], [4.988, 3.199, 9.604], [4.715, 5.698, 10.291], [7.236, 1.981, 5.453], [2.794, 10.474, 6.117], [9.833, 9.723, 5.865], [7.792, 6.409, 5.015], [8.882, 1.131, 13.175], [8.203, 2.3, 12.23], [3.943, 6.858, 6.225], [9.9, 0.96, 9.75], [7.516, 4.09, 8.638], [9.524, -0.061, 12.125], [2.828, 7.73, 5.412], [3.059, 2.506, 7.24], [2.815, 0.906, 7.47], [6.225, 10.365, 11.598], [2.521, 7.599, 20.12], [7.324, 9.994, 19.149], [2.074, 5.29, 19.066], [4.128, 5.805, 14.863], [0.71, 5.152, 23.429], [5.399, 9.324, 16.722], [4.052, 1.162, 19.685], [9.145, 8.953, 18.63], [2.461, 7.816, 22.324], [7.709, 5.152, 23.429], [4.366, 7.308, 17.905], [4.958, 8.916, 14.062], [7.71, 6.405, 21.845], [6.464, 6.901, 15.265], [9.459, 7.816, 22.327], [9.086, 7.645, 14.344], [7.708, 3.681, 22.041], [5.956, 2.565, 22.331], [0.708, 8.931, 22.041], [9.458, 4.004, 23.856], [7.711, -0.1, 23.435], [7.707, 1.154, 21.853], [8.579, 9.123, 16.71], [0.709, -0.101, 23.435], [5.964, 9.253, 23.856], [2.459, 4.002, 23.859], [0.783, 1.653, 19.554], [2.546, 2.454, 20.254], [7.712, 8.933, 22.038], [5.662, 5.039, 19.806], [7.638, 5.949, 19.826], [5.945, 2.132, 20.11], [5.954, 1.197, 23.807], [7.588, 7.274, 18.206], [2.457, 6.445, 23.797], [0.672, 6.532, 19.721], [5.959, 6.447, 23.799], [4.208, 5.152, 23.427], [5.922, 3.601, 18.363], [4.206, 3.679, 22.039], [9.457, 9.251, 23.859], [9.461, 1.195, 23.807], [4.51, 7.72, 15.584], [9.3, 7.712, 20.264], [5.761, 4.683, 15.207], [2.456, 1.192, 23.81], [8.231, 7.247, 16.125], [5.956, 4.006, 23.853], [5.885, 8.648, 18.648], [2.507, 8.0, 15.69], [2.264, 0.555, 18.648], [2.457, 2.562, 22.334], [0.709, 6.404, 21.844], [4.209, 6.405, 21.844], [2.462, 9.25, 23.854], [9.806, 0.238, 19.138], [9.462, 6.445, 23.801], [7.52, 1.969, 17.738], [5.992, 7.483, 20.241], [0.709, 1.152, 21.852], [0.736, 2.728, 17.907], [0.417, 7.979, 18.261], [9.457, 2.564, 22.333], [3.917, 6.018, 19.424], [4.206, 1.153, 21.852], [5.962, 7.816, 22.325], [7.716, 3.994, 19.222], [4.211, -0.101, 23.434], [4.214, 8.932, 22.04], [4.446, 9.77, 19.386], [7.895, 1.396, 19.665], [0.709, 3.679, 22.042], [7.152, 4.195, 13.857], [9.306, 3.936, 17.465], [4.258, 4.604, 17.732], [0.683, 4.094, 15.051], [0.701, 6.546, 14.778], [9.23, 4.73, 12.321], [2.778, 3.091, 16.753], [6.144, 6.907, 12.104], [6.91, 4.592, 16.807], [4.221, 1.148, 13.07], [7.097, 8.676, 13.306], [9.709, 5.996, 16.403], [3.378, 7.478, 12.319], [4.648, 1.903, 17.892], [9.62, 5.419, 19.244], [2.494, 8.917, 17.982], [9.508, 2.467, 20.233], [6.35, 0.862, 16.146]]}, "run_times": ["melt and quench of 2 cells with the learned potential PET-MAD, 64 runs (162 atoms): 1,971 to 5,144 s each on 4 vCPUs (AMD EPYC, Intel Xeon).", "r²SCAN relaxation, 126 runs (162 atoms): 99 to 1,410 s each on 16 vCPUs (AMD EPYC, Intel Xeon).", "HSE06 single point, 4 runs (162 atoms): 381 to 1,614 s each on 16 vCPUs (AMD EPYC, Intel Xeon)."]}